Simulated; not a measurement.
{"subject": "a clean grain boundary", "material": "Hf (hcp)", "boundary": "(31-42) twin boundary", "method": "Plane-wave PAW DFT in our DFT code, at 0 K, without vibrations or spin–orbit coupling. The cell is a periodic bicrystal of 138 atoms, with two equivalent boundaries about 13 Å apart. r²SCAN relaxed its atoms (to 0.01 eV/Å, from a shaken start in place of the program's test for saddles) and its third vector, with the other two held at r²SCAN's bulk lattice. The boundary's energy is the bicrystal's excess over the perfect crystal, on the same k-points in the plane. The work of separation is the energy to part one boundary into two faces in the same repeat, so it has no plastic work and no larger reconstruction. The faces are as the cut leaves them, and may keep part of the boundary. r²SCAN relaxed the faces on a coarser mesh, and their energy is on the bicrystal's. The values in PBEsol and RPBE are single points on r²SCAN's structures, scaled evenly to each method's own bulk volume. The bicrystal's mesh has 28 k-points, a Gaussian smearing of 0.15 eV is extrapolated to none, and the smooth cutoff's middle is 450 eV in r²SCAN, 450 eV in PBEsol and 450 eV in RPBE. The search for lower electronic states was on for these energies.", "search": "Potentials only proposed the structures. 2,907 trials, many with annealing, varied the grains' slide and the boundary's number of atoms, in repeats of up to 2 coincidence cells. Most ran on the learned potential NEP89, and the learned potential PET-MAD ranked the best. The first two searches, which were independent, ended on the same energy. r²SCAN relaxed 5 candidates, and this is the lowest that ended soundly, or the simplest within 0.003 J/m² plus 0.7% of it. The cut is the weakest that the potential found among 110 flat and wavy ones, with the two weakest compared in r²SCAN.", "lab_check": "This sort missed its lab check, of clean boundaries in metals. The median of three of our higher-energy boundaries stood for a polycrystal. The energies were measured hot, and ours are at 0 K. Works of separation are unchecked.", "our_tests": "These are of samples from all our crystals. Of 62 boundaries searched again, about three times as long and from other seeds, 4 fell by 3 to 5% in energy and no other by over 1%. In 30, grains 1.7 times as thick changed the energy by 1.3% on average (at most 6.5%), and the excess volume by 0.03 Å (10% of its mean). Relaxing 13 again, with no symmetry and the program's own tolerances and test for saddles, left 12 within 0.5%, while one grain of the other transformed. On six, VASP's r²SCAN was within 3% of our DFT code's in the work of separation, and in the energy within 4%, or 0.003 J/m² for a twin of 0.02.", "doubts": ["Some of these results are doubtful; see the notes after them."], "geometry": {"relation": "The upper grain is the lower one turned by 180° about the boundary's normal.", "disorientation_deg": 43, "lower_grain's_directions": {"x": "[1-10-1]"}, "r²SCAN_lattice_constants_A": [3.198, 3.198, 5.047], "in_series": ["twins by 180° about the boundary's normal"]}, "boundary_energy_J_m2": {"r²SCAN": 0.923, "PBEsol": 0.861, "RPBE": 0.861}, "work_of_separation_J_m2": {"r²SCAN": 3.24, "PBEsol": 3.32, "RPBE": 2.7}, "agreement": "The methods agree on the sign of the boundary's energy, and span 7% of r²SCAN's value. The methods agree on the sign of the work of separation, and span 19% of r²SCAN's value.", "r²SCAN_plain_faces": {"about": "r²SCAN relaxed the perfect crystal's slab, 14 Å thick or more and in its smallest repeat, at the flat cut on this plane that the potential found weakest. Where the grains' planes differ, it's the mean of their two slabs. The work to those faces is the work of that cleaving less the boundary's energy.", "work_of_cleaving_the_perfect_crystal_J_m2": 4.12, "work_of_separation_to_those_faces_J_m2": 3.2}, "r²SCAN_form": {"about": "A bond joins atoms within 3.84 Å. An atom is disturbed if its nearest shells, of twelve or more atoms, lie, as a root mean square, over a tenth of the shortest bond from their places in either grain. A hole's radius is the distance from its middle to the nearest nucleus. Counts are for one boundary.", "excess_volume_A3_per_A2": 0.17, "repeat_in_coincidence_cells": 2, "repeat's_area_A2": 121.7, "the_boundary's_plane_is": "no mirror or glide plane", "disturbed_atoms_per_nm2": 31.2, "net_bonds_missing_per_nm2": 9.0, "bonds_cut_in_separation_per_nm2": 38.6, "shortest_distances_A": {"bicrystal": {"Hf–Hf": 2.77}, "bulk": {"Hf–Hf": 3.13}}, "roomiest_hole's_radius_A": {"bicrystal": 2.32, "bulk": 2.24}}, "r²SCAN_sites": {"about": "The 12 most disturbed of the boundary's unlike sites, and then the bulk's.", "columns": ["element", "height_over_the_boundary_A", "in_each_repeat", "bonds", "shortest_bond_A", "mean_bond_A", "voronoi_volume_A3"], "rows": [["Hf", -0.16, 1, 12, 2.81, 3.29, 23.6], ["Hf", 0.31, 1, 10, 2.79, 3.13, 22.7], ["Hf", -0.09, 1, 11, 2.97, 3.22, 24.3], ["Hf", 0.12, 1, 11, 2.96, 3.23, 24.0], ["Hf", -1.24, 1, 14, 3.0, 3.38, 25.3], ["Hf", -0.6, 1, 10, 2.81, 3.06, 22.0], ["Hf", -1.19, 1, 10, 2.87, 3.03, 21.2], ["Hf", -1.06, 1, 10, 2.77, 3.01, 20.6], ["Hf", 0.9, 1, 10, 2.95, 3.06, 21.8], ["Hf", 1.03, 1, 10, 2.9, 3.06, 21.9], ["Hf", 1.07, 1, 12, 3.06, 3.32, 25.2], ["Hf", 1.37, 1, 11, 2.77, 3.07, 20.6], ["Hf", "bulk", null, 12, 3.13, 3.16, 22.4]]}, "r²SCAN_other_forms": [{"repeat_in_coincidence_cells": 1, "boundary_energy_J_m2": 0.985, "excess_volume_A3_per_A2": 0.22}, {"repeat_in_coincidence_cells": 1, "boundary_energy_J_m2": 0.99, "excess_volume_A3_per_A2": 0.11}], "r²SCAN_structure": {"about": "The relaxed bicrystal, in Cartesian Å. One boundary lies at z = 12.85, and the other at about 0.", "cell": [[14.988, 0.0, 0.0], [-0.697, 8.118, 0.0], [0.0, 0.0, 25.697]], "atoms": ["Hf 7.32 4.53 0.12", "Hf 10.22 3.81 0.31", "Hf 0.69 7.10 0.90", "Hf 8.30 7.21 1.03", "Hf 7.02 1.46 1.07", "Hf 14.59 1.47 1.20", "Hf 12.71 6.61 1.37", "Hf 5.36 6.36 1.37", "Hf 3.91 0.67 1.49", "Hf 11.42 0.72 1.76", "Hf 12.35 3.47 2.32", "Hf 5.09 3.39 2.46", "Hf 1.95 2.86 2.51", "Hf 9.29 2.73 2.76", "Hf 2.86 5.88 2.82", "Hf 10.34 5.79 2.91", "Hf -0.13 5.10 3.11", "Hf 7.43 5.15 3.26", "Hf 0.82 8.09 3.68", "Hf 5.26 7.79 3.84", "Hf 8.38 8.06 3.87", "Hf 12.69 7.67 3.99", "Hf 14.49 2.39 4.40", "Hf 6.95 2.44 4.64", "Hf 3.92 1.80 4.67", "Hf 11.41 1.81 4.80", "Hf 4.93 4.83 5.15", "Hf 12.46 4.74 5.15", "Hf 1.90 4.20 5.36", "Hf 9.39 4.21 5.50", "Hf 2.88 7.08 5.90", "Hf 10.37 7.09 6.02", "Hf -0.17 6.47 6.13", "Hf 7.28 6.47 6.24", "Hf 1.61 1.30 6.56", "Hf 9.04 1.33 6.73", "Hf 13.52 0.77 6.87", "Hf 5.94 0.69 6.93", "Hf 14.45 3.64 7.39", "Hf 7.00 3.60 7.51", "Hf 3.98 3.03 7.57", "Hf 11.39 3.09 7.65", "Hf 12.44 6.03 8.06", "Hf 4.93 6.00 8.16", "Hf 1.90 5.35 8.27", "Hf 9.37 5.45 8.44", "Hf -0.25 7.80 8.92", "Hf 11.17 0.23 8.98", "Hf 7.32 7.80 9.08", "Hf 3.54 0.07 9.08", "Hf 1.56 2.46 9.39", "Hf 9.08 2.69 9.78", "Hf 5.97 1.88 9.94", "Hf 13.59 2.01 10.02", "Hf -0.42 5.06 10.28", "Hf 6.94 4.94 10.31", "Hf 11.63 4.28 10.38", "Hf 3.83 4.30 10.38", "Hf 9.24 6.64 11.34", "Hf 4.98 7.03 11.43", "Hf 12.35 6.92 11.61", "Hf 0.65 0.59 11.66", "Hf 1.99 6.44 11.73", "Hf 8.00 0.80 11.79", "Hf 11.19 1.38 11.87", "Hf 3.65 1.42 11.90", "Hf 1.36 3.51 12.25", "Hf 10.05 4.10 12.69", "Hf 13.36 3.91 12.76", "Hf 6.97 3.59 12.97", "Hf 4.07 4.31 13.16", "Hf 13.60 1.02 13.75", "Hf 5.99 0.91 13.88", "Hf 7.27 6.66 13.92", "Hf -0.30 6.65 14.05", "Hf 1.58 1.51 14.21", "Hf 8.93 1.76 14.22", "Hf 10.38 7.45 14.33", "Hf 2.87 7.40 14.61", "Hf 1.94 4.65 15.17", "Hf 9.20 4.73 15.30", "Hf 12.34 5.26 15.36", "Hf 5.00 5.39 15.61", "Hf 11.43 2.24 15.67", "Hf 3.95 2.33 15.76", "Hf 14.43 3.01 15.96", "Hf 6.86 2.97 16.11", "Hf 13.47 0.03 16.53", "Hf 9.03 0.33 16.69", "Hf 5.91 0.06 16.72", "Hf 1.60 0.45 16.84", "Hf -0.20 5.72 17.25", "Hf 7.34 5.67 17.49", "Hf 10.37 6.31 17.52", "Hf 2.88 6.31 17.65", "Hf 9.36 3.29 17.99", "Hf 1.83 3.38 18.00", "Hf 12.39 3.92 18.21", "Hf 4.90 3.91 18.34", "Hf 11.41 1.04 18.75", "Hf 3.92 1.03 18.87", "Hf 14.46 1.65 18.98", "Hf 7.01 1.65 19.09", "Hf 12.68 6.82 19.41", "Hf 5.25 6.79 19.58", "Hf 0.77 7.35 19.72", "Hf 8.35 7.43 19.78", "Hf -0.16 4.48 20.24", "Hf 7.29 4.52 20.36", "Hf 10.31 5.09 20.42", "Hf 2.90 5.03 20.50", "Hf 1.85 2.09 20.91", "Hf 9.36 2.12 21.01", "Hf 12.40 2.77 21.12", "Hf 4.92 2.67 21.29", "Hf 14.54 0.32 21.77", "Hf 3.12 7.89 21.83", "Hf 6.98 0.32 21.93", "Hf 10.75 8.05 21.93", "Hf 12.73 5.66 22.24", "Hf 5.22 5.43 22.63", "Hf 8.32 6.23 22.79", "Hf 0.70 6.11 22.87", "Hf 14.71 3.06 23.12", "Hf 7.35 3.18 23.16", "Hf 2.66 3.84 23.22", "Hf 10.46 3.82 23.22", "Hf 5.05 1.48 24.18", "Hf 9.31 1.09 24.28", "Hf 1.94 1.20 24.46", "Hf 13.65 7.53 24.51", "Hf 12.30 1.67 24.58", "Hf 6.29 7.32 24.64", "Hf 3.10 6.74 24.72", "Hf 10.64 6.70 24.75", "Hf 12.93 4.61 25.10", "Hf 4.24 4.02 25.54", "Hf 0.93 4.21 25.61"]}, "notes_on_the_results": {"doubts": ["The grains are distorted even in their middles (an atom's neighbours lie up to 0.16 Å from their places), so the two boundaries interact. ", "Its other forms may differ from it only in their grains' thickness.", "55% of the cell's atoms fit neither grain, so this is a wide layer, perhaps of another phase, whose energy needn't be a sharp boundary's and may depend on the cell.", "In r²SCAN and RPBE the cleaved cell is spin-polarised."]}, "run_times": ["search for the boundary's low forms, on the learned potential NEP89 (in LAMMPS) and the learned potential PET-MAD, 2 runs: 697 to 785 s each on 16 vCPUs (AMD EPYC).", "r²SCAN relaxation of the bulk, in our DFT code (2 atoms): 24 s on 16 vCPUs (AMD EPYC).", "r²SCAN relaxation of one form of the boundary, with single points of it and of the perfect crystal, in our DFT code (138 atoms): 1,194 s on 32 vCPUs (AMD EPYC 9755).", "r²SCAN relaxation of one form of the boundary, with single points of it and of the perfect crystal, in our DFT code, 4 runs (66 to 74 atoms): 562 to 1,335 s each on 16 vCPUs (AMD EPYC, AMD EPYC 9755, Intel Xeon 6975P-C, Intel Xeon Platinum 8488C).", "r²SCAN single points of the bicrystal and the perfect crystal, in our DFT code, 3 runs (66 to 138 atoms): 58 to 140 s each on one H100.", "search for the weakest cut, on the learned potential PET-MAD (138 atoms): 137 s on 16 vCPUs (AMD EPYC).", "r²SCAN relaxation and single point of the cleaved cell, in our DFT code, 3 runs (40 to 138 atoms): 172 to 985 s each on one H100.", "PBEsol relaxation of the bulk, in our DFT code (2 atoms): 19 s on 16 vCPUs (AMD EPYC).", "PBEsol single points of the bicrystal and the perfect crystal, in our DFT code (138 atoms): 69 s on one H100.", "PBEsol single point of the cleaved cell, in our DFT code (138 atoms): 57 s on one H100.", "RPBE relaxation of the bulk, in our DFT code (2 atoms): 31 s on 16 vCPUs (Intel Xeon).", "RPBE single points of the bicrystal and the perfect crystal, in our DFT code (138 atoms): 74 s on one H100.", "RPBE single point of the cleaved cell, in our DFT code (138 atoms): 165 s on one H100.", "search for the perfect crystal's weakest flat cut, on the learned potential PET-MAD (40 atoms): 16 s on 8 vCPUs (AMD EPYC)."]}